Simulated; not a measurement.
{"formula": "AlSnSbO6", "space_group": "P-31c", "property": "point defect", "of": {"defect": "Mn on Sn's site"}, "method": {"name": "HSE06 supercell at one k-point, with the atoms held where r²SCAN left them after a search in PBEsol, and corrected for its size", "program": "VASP 6.6.1, with our DFT code for the band gap and the permittivities, and pydefect 0.10.1 for the correction", "known_error": "Twelve levels of V to Ni in five semiconductors, none an oxide or halide, lay 0.2 eV too near the valence band on average and up to 0.75."}, "notes": ["Charges from +3 to −3 were calculated, in a supercell of 72 atoms whose images lie 10.0 Å apart. There, at one mean-value k-point, away from Γ, VASP relaxed 35 defect structures with PBEsol, and then, with r²SCAN, the best at each charge that the defect held. A relaxation stops, often at its first step in the second functional, once it is predicted to gain under 4 meV more in the first or 8 meV in the second, and that gain is counted. One that runs out of steps may have up to 50 meV left. The size correction (after Kumagai and Oba) uses a static permittivity of 10.7 to 12.3 by axis.", "VASP then ran HSE06 on seven of the defect's structures and on the perfect cell, with the atoms held. Those are the states that were stable in r²SCAN or might become so, with any other spin that lay lowest in PBEsol but that neither of the two could hold, and the hybrid hasn't tested any other charge. The valence-band top is the perfect cell's highest level, moved by r²SCAN's step from its k-point to the true top, and the gap of 3.6 eV is HSE06's by our DFT code. These values leave out spin–orbit coupling, which hardly changes the ground state's gap.", "Where Mn has a partly filled d or f shell, its levels are less sure, since its structures and spins come from semilocal functionals, and a hybrid too can misplace such a shell.", "Only the nearest neighbours are listed, so longer bonds may be left out.", "The remaining notes are on the crystal's structure and ground state.", "The gap in r²SCAN is typically 20 to 30% too narrow, by our tests."], "caution": "Some of these results are doubtful; see the notes after them.", "structure": {"cell": {"a": 4.997, "c": 8.867}, "sites": [["Al", "2c", "1/3", "2/3", 0.25], ["Sn", "2b", 0, 0, 0], ["Sb", "2d", "2/3", "1/3", 0.25], ["O", "12i", 0.0113, 0.3521, 0.1323]], "relaxed_in": "r²SCAN", "starting_structure": "a calculated one from the Alexandria database"}, "values": {"host_band_gap_eV": 3.56, "stable_charges": [1, 0, -1, -2], "further_charges_may_be_stable": true, "transition_levels": [{"charges": "+1/0", "above_valence_band_eV": 0.13, "below_conduction_band_eV": 3.44}, {"charges": "0/-1", "above_valence_band_eV": 1.72, "below_conduction_band_eV": 1.84}, {"charges": "-1/-2", "above_valence_band_eV": 3.05, "below_conduction_band_eV": 0.51}]}, "ground_state": {"method": "r²SCAN", "program": "our DFT code", "energy_above_hull_meV_per_atom": 42, "magnetic_order": "none"}, "notes_on_the_results": {"notes": ["The study in r²SCAN has these doubts. At a charge of +2, but for the move of the valence-band top to HSE06's, holes are bound hardly more deeply than in the perfect crystal, if at all, and may lie on the host. So that charge isn't counted. Whether a charge more positive than +1 is stable isn't known, since that turns on an energy that this method can't give. The hybrid ran only on its structures, so a level beside a charge of +2 isn't settled here either.", "As the Fermi level rises through the gap, the defect's charge goes from +1 to 0, then −1, then −2. (+1/0) lies 0.13 eV above the valence-band top and 3.44 eV below the conduction-band bottom. (0/−1) lies 1.72 eV above the valence-band top and 1.84 eV below the conduction-band bottom. (−1/−2) lies 3.05 eV above the valence-band top and 0.51 eV below the conduction-band bottom.", "Counting from the valence-band top, the study from r²SCAN's energies, in the same gap, has (+2/+1) at 0.60 eV; (+1/0) at 0.90 eV; (0/−1) at 2.50 eV; (−1/−2) at 3.52 eV. Not all of that study's levels are settled.", "At a charge of +1, with two unpaired electrons and 73% of the atoms' spin on one Mn, it has 6 O at 1.96 Å, where Sn had 6 O at 2.09 Å. At a charge of 0, with three unpaired electrons and 94% of the atoms' spin on one Mn, it has 6 O at 1.98 Å, where Sn had 6 O at 2.09 Å. At a charge of −1, with four unpaired electrons and 95% of the atoms' spin on one Mn, it has 6 O at 2.00 to 2.14 Å, where Sn had 6 O at 2.09 Å. At a charge of −2, with five unpaired electrons and 96% of the atoms' spin on one Mn, it has 6 O at 2.16 Å, where Sn had 6 O at 2.09 Å.", "In HSE06 some of the charge is in a band at a charge of −3, so that state is left out.", "At a charge of +2, HSE06 leaves a force of 2.0 eV/Å, net of any in the perfect cell, on an atom of a localised state that misses being stable by 0.01 eV, so that state might gain up to some tenths of an eV by relaxing.", "HSE06 often makes so wide a gap too narrow, by a few tenths of an eV or, in the widest, by over 2 eV, so levels may lie further from one edge or both than is given, and one just inside the true gap may be missed."]}, "run_times": {"this_property": ["Our DFT code, r²SCAN single point (18 atoms, 75 k-points): 11 s on 4 vCPUs (Intel Xeon).", "Our DFT code, HSE06 single point with band energies (18 atoms, 75 k-points, bands at 1 k-point): 76 s on 16 vCPUs (Intel Xeon).", "Our DFT code, r²SCAN single point with band energies (18 atoms, 144 k-points, bands at 4 k-points): 13 s on 4 vCPUs (Intel Xeon).", "Our DFT code, r²SCAN DFPT Γ-point phonons, permittivity and Born charges with their ground state (18 atoms, 75 k-points, further k-points of its own for the field's response): 55 s on 16 vCPUs (Intel Xeon).", "pydefect, finite-size charge corrections, 45 runs: 2 to 3 s each on 4 vCPUs, summing to 94 s.", "Its runs, timed or not, include those on the perfect crystal, and the semilocal search for the defect's structures."]}}